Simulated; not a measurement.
{"material": "amorphous As₁₃Se₅₆Te₃₁", "nominal_atomic_percent": {"As": 13.0, "Se": 56.0, "Te": 31.0}, "how_its_cells_were_made": "A learned potential (a NEP) cooled 6 melts of about 100 atoms (starting temperature 1200 K) at 0.7 K/ps, under 0.3 GPa, and another, PET-MAD, annealed them. VASP, in r²SCAN+rVV10 without spin, then relaxed each glass's atoms and volume at 0 K. The melts were cooled under a load, which was chosen to bring six trial glasses near their measured densities. So fast a quench leaves more disorder than a real glass has, and the composition may really crystallise or unmix.", "cells": 6, "density": {"method": "The volume that VASP's r²SCAN+rVV10 gave after the learned potential's quench.", "known_error": "It was about 4% under the measured density in 32 chalcogenide glasses and films.", "g_per_cm3": 4.83}, "thermal_conductivity": {"method": "Calculated by the harmonic theory of Allen and Feldman, in r²SCAN+rVV10 without spin, by our plane-wave PAW DFT code. That relaxed each cell's atoms again at its volume, to 0.003 eV/Å, and found its force constants by perturbation theory, at 300 eV and Γ. They were interpolated to 4×4×4 wavevectors, with the long-ranged forces of the Born charges. Those forces are left out in cell 2, and the levels there are smeared by 0.05 eV. A mode's diffusivity sums its couplings to the others by the heat flux, and we gave that sum's delta function a Gaussian's standard deviation of 0.31 to 0.32 meV, which is four spacings of the lower half of the modes. The modes have Bose–Einstein statistics, and the structure is frozen at every temperature. Anharmonicity, the long free paths of sound waves, any electrons' heat and a film's interfaces are left out.", "known_error": "It usually reads low, and it failed its check on changes. For about 35 chalcogenide glasses and films at room temperature, it gave a median of about 0.75 of the measured value, and 0.6 to 1.15 for eight in ten. Most bulk selenides read about 0.7, as did Ge₂Sb₂Te₅, the best-measured film, while one laboratory's films and two Te-rich glasses mostly read high. It followed the changes among bulk Ge–Ga–Se glasses, but among like tellurides it did worse than assuming none. Other temperatures are unchecked, and many such glasses soften or crystallise below 600 K.", "numerical_tests": "In tests on about ten chalcogenide cells, another k-point moved the value at 300 K by up to 4%, and the recommended 500 eV by about 1% at most. Leaving out the Born charges' forces lowered it by 2 to 6%. VASP's force constants, with our own sum, gave 7% more in one cell. Twice the atoms moved GeSe₂'s by −1 ± 3%.", "cautions": ["Some of these results are doubtful; see the notes after them."], "at_300_k_w_per_m_k": 0.135, "its_standard_error_over_the_cells": 0.003, "by_cell_at_300_k_w_per_m_k": {"1": 0.138, "2": 0.136, "3": 0.143, "4": 0.14, "5": 0.128, "6": 0.128}, "thermal_diffusivity_at_300_k_mm2_per_s": 0.109, "by_temperature_w_per_m_k": {"100 K": 0.127, "150 K": 0.132, "200 K": 0.134, "250 K": 0.135, "300 K": 0.135, "400 K": 0.136, "500 K": 0.136, "600 K": 0.136}, "notes_on_the_results": {"cautions": ["In cells 1, 3 and 6, some interpolated modes away from Γ are imaginary, and are left out.", "Cell 2: Its response to a field was very uneven, or off by over 10% by the program's estimate, so it was run again without the field."]}}, "minimum_thermal_conductivity": {"method": "Cahill and Pohl's formula, for comparison, with the speeds of sound from Voigt's averages of VASP's r²SCAN+rVV10 elastic constants. For those a learned potential proposed how the ions follow a strain.", "known_error": "It reads high. For about 35 chalcogenides, the value at 300 K was a median 1.3 times the measured one, and 1.1 to 2.1 for eight in ten. Such cells' Young's moduli average about 14% under the measured ones, so the speeds are probably a little low.", "longitudinal_and_transverse_speeds_km_per_s": [2.05, 1.09], "at_300_k_w_per_m_k": 0.23, "at_high_temperature_w_per_m_k": 0.23}, "thermodynamics": {"method": "Our harmonic sums over the same r²SCAN+rVV10 modes of our DFT code, at constant volume.", "known_error": "They weren't checked against measurements. They leave out anharmonicity, expansion, the glass transition and the configurational entropy.", "heat_capacity_j_per_g_k": {"100 K": 0.204, "150 K": 0.233, "200 K": 0.246, "250 K": 0.253, "300 K": 0.257, "400 K": 0.261, "500 K": 0.263, "600 K": 0.264}, "vibrational_entropy_at_300_k_j_per_k_and_mole_of_atoms": 46.4, "zero_point_energy_mev_per_atom": 21.8}, "vibrations": {"method": "Our sums over the same harmonic r²SCAN+rVV10 modes and Allen–Feldman diffusivities of our DFT code, with the cells pooled. A participation ratio is 1 where all atoms share a mode's energy equally.", "known_error": "They weren't checked against measurements. In four cells of various glasses, VASP's wavenumbers agreed within about 5 cm⁻¹ (root mean square). So small a cell describes the lowest band poorly, and overstates a localised mode's participation ratio.", "columns": ["per cent of the modes", "their mean diffusivity in mm²/s", "per cent of the conductivity at 300 K", "their mean participation ratio at Γ", "per cent of the infrared intensity at Γ, by the Born charges of cells 1, 3, 4, 5 and 6"], "by_wavenumber_per_cm": {"0 to 20": [4.2, 0.39, 15.6, 0.44, 0.9], "20 to 40": [11.9, 0.248, 28.2, 0.48, 4.4], "40 to 60": [13.9, 0.178, 23.3, 0.47, 6.2], "60 to 80": [12.6, 0.124, 14.6, 0.44, 7.5], "80 to 100": [10.6, 0.09, 8.9, 0.36, 8.6], "100 to 120": [7.9, 0.057, 4.2, 0.27, 8.6], "120 to 140": [4.5, 0.025, 1.0, 0.13, 7.8], "140 to 160": [2.8, 0.012, 0.3, 0.06, 6.3], "160 to 180": [4.0, 0.019, 0.7, 0.07, 9.7], "180 to 200": [5.6, 0.017, 0.9, 0.09, 10.5], "200 to 220": [7.1, 0.018, 1.1, 0.12, 11.9], "220 to 240": [6.1, 0.013, 0.7, 0.09, 7.1], "240 to 260": [5.4, 0.01, 0.4, 0.08, 6.7], "260 to 280": [3.0, 0.004, 0.1, 0.05, 3.2], "280 to 300": [0.4, 0.001, 0.0, 0.03, 0.6]}}, "dielectric_response": {"method": "Perturbation theory in r²SCAN+rVV10 by our DFT code, on one shifted k-point, with the ions' part from the harmonic modes at Γ. One soft mode can dominate that part in a cell, so these are medians over cells 1, 3, 4, 5 and 6.", "known_error": "These weren't checked against measurements, and defect levels in a quenched cell's gap can inflate them. In 99 chalcogenide cells the electronic constant was a median 6% above that of a method in VASP, and the static one 9%. In cells 1, 3, 4, 5 and 6, the program warned that the k-points may be too few for this response.", "electronic_dielectric_constant": 12.1, "static_dielectric_constant": 22.9, "mean_born_charges_e": {"As": 1.81, "Se": -0.85, "Te": 0.78}}, "run_times": ["r²SCAN+rVV10 relaxation, perturbation theory with a field and Allen–Feldman sums in our DFT code, 6 runs (96 to 104 atoms): 1,120 to 3,639 s each on 16 vCPUs (AMD EPYC).", "r²SCAN+rVV10 relaxation, perturbation theory and Allen–Feldman sums in our DFT code (101 atoms): 2,808 s on 16 vCPUs (AMD EPYC)."]}